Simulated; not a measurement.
{"formula": "CaZnSi2N4", "space_group": "I-4", "property": "relaxed structure and formation energy", "method": {"name": "r²SCAN", "program": "dft", "known_error": "On compounds other than oxides and halides in our tests, it missed measured formation enthalpies by 0.06 eV per atom and volumes by 1.6% on average. Its competing phases and elements may have used any of our builds. Put on one zero, their energies agreed within 0.13 meV per atom in nine of ten, but about one magnetic run in fifty ended in another state."}, "notes": ["A learned potential took the relaxation's first steps, and DFT finished it. No distortion of lower symmetry was looked for, except any that an order of spins or orbitals brings, so the crystal may be unstable against one.", "The hull is built from a list of measured and predicted phases of these elements, in the same method. Most of those were relaxed by a learned potential and then loosely by DFT, which in a few left the potential's cell as it was.", "A label such as Si1 counts that element's sites, in the structure's order.", "The formation energy is relative to fcc Ca, hcp Zn, diamond Si and N₂ molecules.", "Our list of phases has no other structure of this formula, so none was compared.", "The gap in r²SCAN is typically 20 to 30% too narrow, by our tests."], "structure": {"cell": {"a": 4.848, "c": 7.637}, "sites": [["Ca", "2a", 0, 0, 0], ["Zn", "2c", 0, 0.5, 0.25], ["Si", "2b", 0, 0, 0.5], ["Si", "2d", 0, 0.5, 0.75], ["N", "8g", 0.168, 0.2344, 0.6351]], "relaxed_in": "r²SCAN", "before_relaxation": {"source": "a calculated one from the Open Quantum Materials Database", "space_group": "I-4", "cell": {"a": 4.789, "c": 7.864}, "sites": [["Ca", "2a", 0, 0, 0], ["Zn", "2c", 0, 0.5, 0.25], ["Si", "2b", 0, 0, 0.5], ["Si", "2d", 0, 0.5, 0.75], ["N", "8g", 0.1696, 0.2356, 0.6338]]}}, "values": {"formation_energy_eV_per_atom": -1.119, "energy_above_hull_meV_per_atom": 89, "cohesive_energy_eV_per_atom": 5.12, "band_gap_eV": 3.2, "gap_is_direct": false, "least_direct_gap_eV": 3.55, "density_g_per_cm3": 4.03, "volume_Å3_per_atom": 11.22, "magnetic_order": "none", "dimensions_of_bonding": 3, "is_polar": false, "nearest_neighbours_Å": {"Si–N": 1.74, "Zn–N": 2.16, "Ca–N": 2.31}, "neighbours": {"Ca": "4 N at 2.31 Å [CaN₄ tetrahedron, angles 102 to 127°]", "Zn": "4 N at 2.16 Å [ZnN₄, with angles of 100 and 132°]", "Si1": "4 N at 1.74 Å [SiN₄ tetrahedron]", "Si2": "4 N at 1.76 Å [SiN₄ tetrahedron, angles 104 to 120°]", "N": "2 Si at 1.74 and 1.76 Å (124° apart), 1 Zn at 2.16 Å and 1 Ca at 2.31 Å"}, "shortest_distances_of_other_pairs_Å": {"Ca–Zn": 3.09, "Ca–Si": 3.09, "Zn–Si": 3.09, "Si–Si": 3.09}, "lowest_mixture_of_other_formulas": [{"formula": "CaSiN2", "space_group": "P2_12_12_1", "share_of_atoms": 0.5, "formation_energy_eV_per_atom": -1.449, "structure_is_from": "our own calculations"}, {"formula": "ZnSiN2", "space_group": "Pna2_1", "share_of_atoms": 0.5, "formation_energy_eV_per_atom": -0.967, "structure_is_from": "the Materials Project"}], "energy_above_that_mixture_meV_per_atom": 89}, "notes_on_the_results": {"notes": ["Through its 4 N, Ca shares corners with 4 Zn and 8 Si. Through its 4 N, Zn shares corners with 4 Ca and 8 Si. Through its 4 N, each Si shares corners with 4 Ca, 4 Zn and 4 Si (Si–N–Si 124°).", "The CaSiN₂ in the mixture lies 14 meV per atom below a measured form, which is in space group Pbca (COD 4311197).", "No moments survive from a start with parallel spins.", "The band gap is indirect, from the zone-boundary point k = (0.5, 0.5, 0.5) to Γ. The least direct gap lies at Γ. Here k is in the reciprocal axes of the conventional cell."]}, "run_times": {"relaxation_and_ground_state": ["The learned potential PET-MAD, first guess at the structure, which DFT may not use (8 atoms): 12 s on 4 vCPUs (Intel Xeon).", "r²SCAN single point, 2 runs (8 atoms): 7 s (5×5×5 k-mesh, spin-polarised) and 9 s (432 k-points) on 4 vCPUs (AMD EPYC).", "r²SCAN relaxation (8 atoms, 5×5×5 k-mesh, 5 steps): 13 s on 4 vCPUs (AMD EPYC).", "r²SCAN single point with band energies, 2 runs (8 atoms, 5×5×5 k-mesh): 6 s (bands at 7 k-points) and 10 s (bands at 88 k-points) on 4 vCPUs (AMD EPYC).", "Together these used 3.8 vCPU-minutes."]}}